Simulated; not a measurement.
{"series": "on α-cristobalite SiO₂(101) with 4.9 single silanols per nm²: first Ta(NMe₂)₅ binds at O–H and loses NMe₂ as HNMe₂; and in this step HY replaces the grafted group's NMe₂ with Y, releasing HNMe₂", "what_changes": "the molecule HY", "about": "These values are gathered from the members' own records, and the series may have further members that aren't given here. A pair of members is compared in the methods that have both. The methods disagree on it if two put it in opposite orders, each by more than any stated margin, and it's otherwise too close to tell if one is within that margin. Signs are counted likewise. A percentage is null where the mean size is within the margin. Agreement between methods doesn't show that they're right.", "quantities": [{"quantity": "the barrier from the lowest earlier minimum on the surface to the saddle, in eV", "methods_and_checks": ["Plane-wave PAW DFT on slabs in VASP 6.6.1, with no zero-point terms. A learned potential proposed the structures, r²SCAN+rVV10 converged them, and any other method is a single point on those. This sort of step missed our check against measurements. Against 4 measured apparent activation energies, of silanes with silica's OH and of water with Al–CH₃, with zero-point terms added, r²SCAN+rVV10 was off by 0.27 eV on average (31% of their mean size), and too low in 2. On the same structures the error was 0.26 eV (30%) in HSE06-D3(BJ), 0.28 eV (33%) in rev-vdW-DF2, 0.48 eV (56%) in RPBE. Of 5 differences over 0.3 eV between those cases, r²SCAN+rVV10 had the right sign in 3, and was off by 0.45 eV (55%) on average. One reference was measured in supercritical CO₂, and one is our slope through two measured rates. No barrier of a metal precursor, or on a nitride, was checked. As a rough test of energies, one molecule's ligand exchanges in r²SCAN+rVV10 released this share of a whole cycle's measured heat, which includes the film's condensation: 72% for Al₂O₃. These checks, and any counts of repeated searches, are from calculations in our DFT code, another code. On our DFT code's structures for 81 cases, VASP's barriers and energies differed from that code's by a mean 0.016 eV in r²SCAN+rVV10 (1.4% of their mean size), by 0.009 eV or less in HSE06-D3(BJ) and RPBE (under 1%), and by 0.031 eV in rev-vdW-DF2 (3%). In the 38 quickest of 64 cases that were repeated whole, r²SCAN+rVV10's values differed by a median 0.013 eV (1%). But three of those searches ended with another path or site, and had values up to fourfold, or 1.5 eV, apart. RPBE has no dispersion term, so can put a state that dispersion binds, as it does a large adsorbed molecule, far too high. The methods' agreement is therefore also counted without it. A value “on a cluster” is a hybrid's on the slab, corrected to the named method on a cluster that is cut from it, and so isn't independent of that hybrid's."], "members": [{"member": "H₂", "r²SCAN+rVV10": 0.9, "HSE06-D3(BJ)": 0.94, "rev-vdW-DF2": 0.96, "RPBE": 1.01, "ωB97M-V on a cluster": 1.03}, {"member": "H₂O₂", "note": "Its own record lists a doubt.", "r²SCAN+rVV10": 0.3, "HSE06-D3(BJ)": 0.47, "rev-vdW-DF2": 0.34, "RPBE": 0.51, "ωB97M-V on a cluster": 0.43}, {"member": "H₂S", "note": "Its own record lists a doubt.", "r²SCAN+rVV10": 0.09, "HSE06-D3(BJ)": 0.15, "rev-vdW-DF2": 0.12, "RPBE": 0.14, "ωB97M-V on a cluster": 0.26}, {"member": "N₂H₄", "note": "Only a later part of the step has a saddle."}], "agreement": {"margin": 0.03, "all methods but RPBE and ωB97M-V on a cluster": {"on_each_member's_sign": {"agree": 3, "disagree": 0}, "on_each_pair's_order": {"agree": 3, "disagree": 0}}, "all methods": {"on_each_member's_sign": {"agree": 3, "disagree": 0}, "on_each_pair's_order": {"agree": 3, "disagree": 0}}, "HSE06-D3(BJ) against r²SCAN+rVV10": {"on_each_member's_sign": {"agree": 3, "disagree": 0}, "on_each_pair's_order": {"agree": 3, "disagree": 0}, "mean_difference": 0.09, "mean_absolute_difference_as_percent_of_the_mean_size": 20.9, "mean_absolute_difference_in_changes_between_members_as_percent_of_their_mean_size": 16.0}, "rev-vdW-DF2 against r²SCAN+rVV10": {"on_each_member's_sign": {"agree": 3, "disagree": 0}, "on_each_pair's_order": {"agree": 3, "disagree": 0}, "mean_difference": 0.0433, "mean_absolute_difference_as_percent_of_the_mean_size": 10.1, "mean_absolute_difference_in_changes_between_members_as_percent_of_their_mean_size": 3.7}, "RPBE against r²SCAN+rVV10": {"on_each_member's_sign": {"agree": 3, "disagree": 0}, "on_each_pair's_order": {"agree": 3, "disagree": 0}, "mean_difference": 0.123, "mean_absolute_difference_as_percent_of_the_mean_size": 28.7, "mean_absolute_difference_in_changes_between_members_as_percent_of_their_mean_size": 19.8}, "ωB97M-V on a cluster against r²SCAN+rVV10": {"on_each_member's_sign": {"agree": 3, "disagree": 0}, "on_each_pair's_order": {"agree": 3, "disagree": 0}, "mean_difference": 0.143, "mean_absolute_difference_as_percent_of_the_mean_size": 33.3, "mean_absolute_difference_in_changes_between_members_as_percent_of_their_mean_size": 4.9}}}, {"quantity": "the largest rise on the whole way from the reactants to the products, any desorption included, in eV", "methods_and_checks": ["Plane-wave PAW DFT on slabs in VASP 6.6.1, with no zero-point terms. A learned potential proposed the structures, r²SCAN+rVV10 converged them, and any other method is a single point on those. This sort of step missed our check against measurements. Against 4 measured apparent activation energies, of silanes with silica's OH and of water with Al–CH₃, with zero-point terms added, r²SCAN+rVV10 was off by 0.27 eV on average (31% of their mean size), and too low in 2. On the same structures the error was 0.26 eV (30%) in HSE06-D3(BJ), 0.28 eV (33%) in rev-vdW-DF2, 0.48 eV (56%) in RPBE. Of 5 differences over 0.3 eV between those cases, r²SCAN+rVV10 had the right sign in 3, and was off by 0.45 eV (55%) on average. One reference was measured in supercritical CO₂, and one is our slope through two measured rates. No barrier of a metal precursor, or on a nitride, was checked. As a rough test of energies, one molecule's ligand exchanges in r²SCAN+rVV10 released this share of a whole cycle's measured heat, which includes the film's condensation: 72% for Al₂O₃. These checks, and any counts of repeated searches, are from calculations in our DFT code, another code. On our DFT code's structures for 81 cases, VASP's barriers and energies differed from that code's by a mean 0.016 eV in r²SCAN+rVV10 (1.4% of their mean size), by 0.009 eV or less in HSE06-D3(BJ) and RPBE (under 1%), and by 0.031 eV in rev-vdW-DF2 (3%). In the 38 quickest of 64 cases that were repeated whole, r²SCAN+rVV10's values differed by a median 0.013 eV (1%). But three of those searches ended with another path or site, and had values up to fourfold, or 1.5 eV, apart. RPBE has no dispersion term, so can put a state that dispersion binds, as it does a large adsorbed molecule, far too high. The methods' agreement is therefore also counted without it. A value “on a cluster” is a hybrid's on the slab, corrected to the named method on a cluster that is cut from it, and so isn't independent of that hybrid's."], "members": [{"member": "H₂", "r²SCAN+rVV10": 1.08, "HSE06-D3(BJ)": 0.94, "rev-vdW-DF2": 1.0, "RPBE": 1.07, "ωB97M-V on a cluster": 1.03}, {"member": "H₂O₂", "note": "Its own record lists a doubt.", "r²SCAN+rVV10": 1.29, "HSE06-D3(BJ)": 1.16, "rev-vdW-DF2": 1.2, "RPBE": 0.51, "ωB97M-V on a cluster": 1.27}, {"member": "H₂S", "note": "Its own record lists a doubt.", "r²SCAN+rVV10": 0.84, "HSE06-D3(BJ)": 0.71, "rev-vdW-DF2": 0.71, "RPBE": 0.14, "ωB97M-V on a cluster": 0.82}, {"member": "N₂H₄", "note": "Only a later part of the step has a saddle."}], "agreement": {"margin": 0.03, "all methods but RPBE and ωB97M-V on a cluster": {"on_each_member's_sign": {"agree": 3, "disagree": 0}, "on_each_pair's_order": {"agree": 3, "disagree": 0}}, "all methods": {"on_each_member's_sign": {"agree": 3, "disagree": 0}, "on_each_pair's_order": {"agree": 2, "disagree": 1}}, "HSE06-D3(BJ) against r²SCAN+rVV10": {"on_each_member's_sign": {"agree": 3, "disagree": 0}, "on_each_pair's_order": {"agree": 3, "disagree": 0}, "mean_difference": -0.133, "mean_absolute_difference_as_percent_of_the_mean_size": 12.5, "mean_absolute_difference_in_changes_between_members_as_percent_of_their_mean_size": 2.2}, "rev-vdW-DF2 against r²SCAN+rVV10": {"on_each_member's_sign": {"agree": 3, "disagree": 0}, "on_each_pair's_order": {"agree": 3, "disagree": 0}, "mean_difference": -0.1, "mean_absolute_difference_as_percent_of_the_mean_size": 9.3, "mean_absolute_difference_in_changes_between_members_as_percent_of_their_mean_size": 11.1}, "RPBE against r²SCAN+rVV10": {"on_each_member's_sign": {"agree": 3, "disagree": 0}, "on_each_pair's_order": {"agree": 2, "disagree": 1}, "mean_difference": -0.497, "mean_absolute_difference_as_percent_of_the_mean_size": 46.4, "mean_absolute_difference_in_changes_between_members_as_percent_of_their_mean_size": 171.1}, "ωB97M-V on a cluster against r²SCAN+rVV10": {"on_each_member's_sign": {"agree": 3, "disagree": 0}, "on_each_pair's_order": {"agree": 3, "disagree": 0}, "mean_difference": -0.03, "mean_absolute_difference_as_percent_of_the_mean_size": 2.8, "mean_absolute_difference_in_changes_between_members_as_percent_of_their_mean_size": 6.7}}}, {"quantity": "the saddle's energy from the gas, in eV", "methods_and_checks": ["Plane-wave PAW DFT on slabs in VASP 6.6.1, with no zero-point terms. A learned potential proposed the structures, r²SCAN+rVV10 converged them, and any other method is a single point on those. This sort of step missed our check against measurements. Against 4 measured apparent activation energies, of silanes with silica's OH and of water with Al–CH₃, with zero-point terms added, r²SCAN+rVV10 was off by 0.27 eV on average (31% of their mean size), and too low in 2. On the same structures the error was 0.26 eV (30%) in HSE06-D3(BJ), 0.28 eV (33%) in rev-vdW-DF2, 0.48 eV (56%) in RPBE. Of 5 differences over 0.3 eV between those cases, r²SCAN+rVV10 had the right sign in 3, and was off by 0.45 eV (55%) on average. One reference was measured in supercritical CO₂, and one is our slope through two measured rates. No barrier of a metal precursor, or on a nitride, was checked. As a rough test of energies, one molecule's ligand exchanges in r²SCAN+rVV10 released this share of a whole cycle's measured heat, which includes the film's condensation: 72% for Al₂O₃. These checks, and any counts of repeated searches, are from calculations in our DFT code, another code. On our DFT code's structures for 81 cases, VASP's barriers and energies differed from that code's by a mean 0.016 eV in r²SCAN+rVV10 (1.4% of their mean size), by 0.009 eV or less in HSE06-D3(BJ) and RPBE (under 1%), and by 0.031 eV in rev-vdW-DF2 (3%). In the 38 quickest of 64 cases that were repeated whole, r²SCAN+rVV10's values differed by a median 0.013 eV (1%). But three of those searches ended with another path or site, and had values up to fourfold, or 1.5 eV, apart. RPBE has no dispersion term, so can put a state that dispersion binds, as it does a large adsorbed molecule, far too high. The methods' agreement is therefore also counted without it. A value “on a cluster” is a hybrid's on the slab, corrected to the named method on a cluster that is cut from it, and so isn't independent of that hybrid's."], "members": [{"member": "H₂", "r²SCAN+rVV10": 0.84, "HSE06-D3(BJ)": 0.87, "rev-vdW-DF2": 0.9, "RPBE": 1.07, "ωB97M-V on a cluster": 0.96}, {"member": "H₂O₂", "note": "Its own record lists a doubt.", "r²SCAN+rVV10": -0.5, "HSE06-D3(BJ)": -0.26, "rev-vdW-DF2": -0.39, "RPBE": 0.3, "ωB97M-V on a cluster": -0.29}, {"member": "H₂S", "note": "Its own record lists a doubt.", "r²SCAN+rVV10": -0.34, "HSE06-D3(BJ)": -0.32, "rev-vdW-DF2": -0.28, "RPBE": 0.13, "ωB97M-V on a cluster": -0.19}, {"member": "N₂H₄", "note": "Only a later part of the step has a saddle."}], "agreement": {"margin": 0.03, "all methods but RPBE and ωB97M-V on a cluster": {"on_each_member's_sign": {"agree": 3, "disagree": 0}, "on_each_pair's_order": {"agree": 2, "disagree": 1}}, "all methods": {"on_each_member's_sign": {"agree": 1, "disagree": 2}, "on_each_pair's_order": {"agree": 2, "disagree": 1}}, "HSE06-D3(BJ) against r²SCAN+rVV10": {"on_each_member's_sign": {"agree": 3, "disagree": 0}, "on_each_pair's_order": {"agree": 2, "disagree": 1}, "mean_difference": 0.0967, "mean_absolute_difference_as_percent_of_the_mean_size": 17.3, "mean_absolute_difference_in_changes_between_members_as_percent_of_their_mean_size": 16.4}, "rev-vdW-DF2 against r²SCAN+rVV10": {"on_each_member's_sign": {"agree": 3, "disagree": 0}, "on_each_pair's_order": {"agree": 3, "disagree": 0}, "mean_difference": 0.0767, "mean_absolute_difference_as_percent_of_the_mean_size": 13.7, "mean_absolute_difference_in_changes_between_members_as_percent_of_their_mean_size": 3.7}, "RPBE against r²SCAN+rVV10": {"on_each_member's_sign": {"agree": 1, "disagree": 2}, "on_each_pair's_order": {"agree": 2, "disagree": 1}, "mean_difference": 0.5, "mean_absolute_difference_as_percent_of_the_mean_size": 89.3, "mean_absolute_difference_in_changes_between_members_as_percent_of_their_mean_size": 42.5}, "ωB97M-V on a cluster against r²SCAN+rVV10": {"on_each_member's_sign": {"agree": 3, "disagree": 0}, "on_each_pair's_order": {"agree": 3, "disagree": 0}, "mean_difference": 0.16, "mean_absolute_difference_as_percent_of_the_mean_size": 28.6, "mean_absolute_difference_in_changes_between_members_as_percent_of_their_mean_size": 6.7}}}, {"quantity": "the adsorption energy, in eV", "methods_and_checks": ["Plane-wave PAW DFT on slabs in VASP 6.6.1, with no zero-point terms. A learned potential proposed the structures, r²SCAN+rVV10 converged them, and any other method is a single point on those. This sort of step missed our check against measurements. Against 4 measured apparent activation energies, of silanes with silica's OH and of water with Al–CH₃, with zero-point terms added, r²SCAN+rVV10 was off by 0.27 eV on average (31% of their mean size), and too low in 2. On the same structures the error was 0.26 eV (30%) in HSE06-D3(BJ), 0.28 eV (33%) in rev-vdW-DF2, 0.48 eV (56%) in RPBE. Of 5 differences over 0.3 eV between those cases, r²SCAN+rVV10 had the right sign in 3, and was off by 0.45 eV (55%) on average. One reference was measured in supercritical CO₂, and one is our slope through two measured rates. No barrier of a metal precursor, or on a nitride, was checked. As a rough test of energies, one molecule's ligand exchanges in r²SCAN+rVV10 released this share of a whole cycle's measured heat, which includes the film's condensation: 72% for Al₂O₃. These checks, and any counts of repeated searches, are from calculations in our DFT code, another code. On our DFT code's structures for 81 cases, VASP's barriers and energies differed from that code's by a mean 0.016 eV in r²SCAN+rVV10 (1.4% of their mean size), by 0.009 eV or less in HSE06-D3(BJ) and RPBE (under 1%), and by 0.031 eV in rev-vdW-DF2 (3%). In the 38 quickest of 64 cases that were repeated whole, r²SCAN+rVV10's values differed by a median 0.013 eV (1%). But three of those searches ended with another path or site, and had values up to fourfold, or 1.5 eV, apart. RPBE has no dispersion term, so can put a state that dispersion binds, as it does a large adsorbed molecule, far too high. The methods' agreement is therefore also counted without it. A value “on a cluster” is a hybrid's on the slab, corrected to the named method on a cluster that is cut from it, and so isn't independent of that hybrid's."], "members": [{"member": "H₂", "r²SCAN+rVV10": -0.05, "HSE06-D3(BJ)": -0.07, "rev-vdW-DF2": -0.06, "RPBE": 0.05, "ωB97M-V on a cluster": -0.07}, {"member": "H₂O₂", "note": "Its own record lists a doubt.", "r²SCAN+rVV10": -0.8, "HSE06-D3(BJ)": -0.73, "rev-vdW-DF2": -0.73, "RPBE": -0.21, "ωB97M-V on a cluster": -0.72}, {"member": "H₂S", "note": "Its own record lists a doubt.", "r²SCAN+rVV10": -0.42, "HSE06-D3(BJ)": -0.47, "rev-vdW-DF2": -0.4, "RPBE": -0.01, "ωB97M-V on a cluster": -0.45}, {"member": "N₂H₄", "note": "Its own record lists a doubt. Its path starts with one bond already parted, for which no saddle was located. Its barrier is out of a deeper well, in which a bond has already changed.", "r²SCAN+rVV10": -0.82, "HSE06-D3(BJ)": -0.64, "rev-vdW-DF2": -0.67, "RPBE": 0.09, "ωB97M-V on a cluster": -0.74}], "agreement": {"margin": 0.03, "all methods but RPBE and ωB97M-V on a cluster": {"on_each_member's_sign": {"agree": 4, "disagree": 0}, "on_each_pair's_order": {"agree": 5, "disagree": 0, "too_close_to_tell": 1}}, "all methods": {"on_each_member's_sign": {"agree": 1, "disagree": 2, "too_close_to_tell": 1}, "on_each_pair's_order": {"agree": 3, "disagree": 2, "too_close_to_tell": 1}}, "HSE06-D3(BJ) against r²SCAN+rVV10": {"on_each_member's_sign": {"agree": 4, "disagree": 0}, "on_each_pair's_order": {"agree": 5, "disagree": 0, "too_close_to_tell": 1}, "mean_difference": 0.045, "mean_absolute_difference_as_percent_of_the_mean_size": 15.3, "mean_absolute_difference_in_changes_between_members_as_percent_of_their_mean_size": 29.0}, "rev-vdW-DF2 against r²SCAN+rVV10": {"on_each_member's_sign": {"agree": 4, "disagree": 0}, "on_each_pair's_order": {"agree": 5, "disagree": 0, "too_close_to_tell": 1}, "mean_difference": 0.0575, "mean_absolute_difference_as_percent_of_the_mean_size": 12.0, "mean_absolute_difference_in_changes_between_members_as_percent_of_their_mean_size": 19.7}, "RPBE against r²SCAN+rVV10": {"on_each_member's_sign": {"agree": 1, "disagree": 2, "too_close_to_tell": 1}, "on_each_pair's_order": {"agree": 3, "disagree": 2, "too_close_to_tell": 1}, "mean_difference": 0.502, "mean_absolute_difference_as_percent_of_the_mean_size": 96.2, "mean_absolute_difference_in_changes_between_members_as_percent_of_their_mean_size": 97.0}, "ωB97M-V on a cluster against r²SCAN+rVV10": {"on_each_member's_sign": {"agree": 4, "disagree": 0}, "on_each_pair's_order": {"agree": 5, "disagree": 0, "too_close_to_tell": 1}, "mean_difference": 0.0275, "mean_absolute_difference_as_percent_of_the_mean_size": 10.0, "mean_absolute_difference_in_changes_between_members_as_percent_of_their_mean_size": 16.0}}}, {"quantity": "the reaction energy, in eV", "methods_and_checks": ["Plane-wave PAW DFT on slabs in VASP 6.6.1, with no zero-point terms. A learned potential proposed the structures, r²SCAN+rVV10 converged them, and any other method is a single point on those. This sort of step missed our check against measurements. Against 4 measured apparent activation energies, of silanes with silica's OH and of water with Al–CH₃, with zero-point terms added, r²SCAN+rVV10 was off by 0.27 eV on average (31% of their mean size), and too low in 2. On the same structures the error was 0.26 eV (30%) in HSE06-D3(BJ), 0.28 eV (33%) in rev-vdW-DF2, 0.48 eV (56%) in RPBE. Of 5 differences over 0.3 eV between those cases, r²SCAN+rVV10 had the right sign in 3, and was off by 0.45 eV (55%) on average. One reference was measured in supercritical CO₂, and one is our slope through two measured rates. No barrier of a metal precursor, or on a nitride, was checked. As a rough test of energies, one molecule's ligand exchanges in r²SCAN+rVV10 released this share of a whole cycle's measured heat, which includes the film's condensation: 72% for Al₂O₃. These checks, and any counts of repeated searches, are from calculations in our DFT code, another code. On our DFT code's structures for 81 cases, VASP's barriers and energies differed from that code's by a mean 0.016 eV in r²SCAN+rVV10 (1.4% of their mean size), by 0.009 eV or less in HSE06-D3(BJ) and RPBE (under 1%), and by 0.031 eV in rev-vdW-DF2 (3%). In the 38 quickest of 64 cases that were repeated whole, r²SCAN+rVV10's values differed by a median 0.013 eV (1%). But three of those searches ended with another path or site, and had values up to fourfold, or 1.5 eV, apart. RPBE has no dispersion term, so can put a state that dispersion binds, as it does a large adsorbed molecule, far too high. The methods' agreement is therefore also counted without it. A value “on a cluster” is a hybrid's on the slab, corrected to the named method on a cluster that is cut from it, and so isn't independent of that hybrid's."], "members": [{"member": "H₂", "r²SCAN+rVV10": 0.64, "HSE06-D3(BJ)": 0.4, "rev-vdW-DF2": 0.64, "RPBE": -0.21}, {"member": "H₂O₂", "note": "Its own record lists a doubt.", "r²SCAN+rVV10": -0.93, "HSE06-D3(BJ)": -0.76, "rev-vdW-DF2": -0.84, "RPBE": -1.17}, {"member": "H₂S", "note": "Its own record lists a doubt.", "r²SCAN+rVV10": -0.52, "HSE06-D3(BJ)": -0.62, "rev-vdW-DF2": -0.47, "RPBE": -0.97}, {"member": "N₂H₄", "note": "Its own record lists a doubt. Its barrier is out of a deeper well, in which a bond has already changed.", "r²SCAN+rVV10": -0.53, "HSE06-D3(BJ)": -0.53, "rev-vdW-DF2": -0.52, "RPBE": -0.88}], "agreement": {"margin": 0.03, "all methods but RPBE": {"on_each_member's_sign": {"agree": 4, "disagree": 0}, "on_each_pair's_order": {"agree": 5, "disagree": 1}}, "all methods": {"on_each_member's_sign": {"agree": 3, "disagree": 1}, "on_each_pair's_order": {"agree": 5, "disagree": 1}}, "HSE06-D3(BJ) against r²SCAN+rVV10": {"on_each_member's_sign": {"agree": 4, "disagree": 0}, "on_each_pair's_order": {"agree": 5, "disagree": 0, "too_close_to_tell": 1}, "mean_difference": -0.0425, "mean_absolute_difference_as_percent_of_the_mean_size": 19.5, "mean_absolute_difference_in_changes_between_members_as_percent_of_their_mean_size": 28.2}, "rev-vdW-DF2 against r²SCAN+rVV10": {"on_each_member's_sign": {"agree": 4, "disagree": 0}, "on_each_pair's_order": {"agree": 5, "disagree": 0, "too_close_to_tell": 1}, "mean_difference": 0.0375, "mean_absolute_difference_as_percent_of_the_mean_size": 5.7, "mean_absolute_difference_in_changes_between_members_as_percent_of_their_mean_size": 6.6}, "RPBE against r²SCAN+rVV10": {"on_each_member's_sign": {"agree": 3, "disagree": 1}, "on_each_pair's_order": {"agree": 5, "disagree": 0, "too_close_to_tell": 1}, "mean_difference": -0.472, "mean_absolute_difference_as_percent_of_the_mean_size": 72.1, "mean_absolute_difference_in_changes_between_members_as_percent_of_their_mean_size": 40.9}}}]}